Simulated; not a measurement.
{"formula": "Cs3Pb2P7O21", "space_group": "P-1", "property": "refractive index and optical absorption", "method": {"name": "r²SCAN with spin–orbit coupling, by independent particles, with the shift that would give HSE06's gap without the coupling, and without excitons, local fields or phonons", "program": "dft", "known_error": "In our tests it missed 15 measured gaps of compounds of Tl, Pb or Bi by 0.4 eV on average, mostly too low, and eight refractive indices were 4% too high."}, "notes": ["Each transition is smeared by 0.1 eV, which limits how well an onset is placed.", "The remaining notes are on the crystal's structure and ground state.", "The gap in r²SCAN is typically 20 to 30% too narrow, by our tests.", "With spin–orbit coupling a gap in r²SCAN is usually too narrow, so it needn't be nearer the real one than the gap without."], "caution": "The crystal's structure or ground state is in some doubt; see the notes after the results.", "structure": {"cell": {"a": 6.805, "b": 7.916, "c": 22.226, "alpha": 86.49, "beta": 83.11, "gamma": 65.88}, "sites": [["Cs", "2i", 0.128, 0.3144, 0.2355], ["Cs", "2i", 0.2475, 0.7902, 0.8881], ["Cs", "2i", 0.3011, 0.8021, 0.4211], ["Pb", "2i", 0.3937, 0.8302, 0.1146], ["Pb", "2i", 0.4145, 0.8109, 0.6244], ["P", "2i", 0.0135, 0.338, 0.9342], ["P", "2i", 0.0396, 0.5955, 0.5887], ["P", "2i", 0.0453, 0.8786, 0.2659], ["P", "2i", 0.195, 0.2549, 0.5177], ["P", "2i", 0.2745, 0.2723, 0.038], ["P", "2i", 0.3628, 0.1517, 0.7462], ["P", "2i", 0.4663, 0.5593, 0.2493], ["O", "2i", -0.0011, 0.2986, 0.4762], ["O", "2i", 0.0466, -0.0008, 0.6806], ["O", "2i", 0.0452, 0.8057, 0.0888], ["O", "2i", 0.0666, 0.3892, 0.5742], ["O", "2i", 0.0862, 0.269, 0.0016], ["O", "2i", 0.1061, 0.9574, 0.2077], ["O", "2i", 0.1049, 0.2255, 0.7461], ["O", "2i", 0.1599, 0.3226, 0.3687], ["O", "2i", 0.1747, 0.3989, 0.8995], ["O", "2i", 0.2122, 0.4885, 0.0484], ["O", "2i", 0.2485, 0.0628, 0.5411], ["O", "2i", 0.2497, 0.5879, 0.6045], ["O", "2i", 0.2492, 0.183, 0.0981], ["O", "2i", 0.2501, 0.7002, 0.2871], ["O", "2i", 0.3618, 0.3131, 0.4855], ["O", "2i", 0.3622, 0.3569, 0.7416], ["O", "2i", 0.43, 0.564, 0.1841], ["O", "2i", 0.4313, 0.0624, 0.8055], ["O", "2i", 0.461, 0.6252, 0.7204], ["O", "2i", 0.4764, 0.0496, 0.6895], ["O", "2i", 0.4901, 0.2018, 0.0021]], "relaxed_in": "r²SCAN", "starting_structure": "a measured one from the Crystallography Open Database"}, "values": {"refractive_index_at_long_wavelengths": 1.66, "electronic_permittivity": 2.75, "refractive_index_at_589_nm": 1.68, "refractive_index_at_589_nm_by_polarisation": {"at 34° from b": 1.67, "at 32° from a": 1.67, "at 39° from c": 1.69}, "birefringence_at_long_wavelengths": 0.015, "birefringence_at_589_nm": 0.016, "abbe_number": 49, "onset_of_direct_absorption_at_1_per_μm_eV": 5.68, "onset_above_band_gap_eV": 0.01, "onset_of_direct_absorption_at_10_per_μm_eV": 5.75, "direct_absorption_at_589_nm_per_μm": 0, "efficiency_of_an_ideal_solar_cell_0.5_μm_thick_by_direct_absorption_percent": 0.0}, "ground_state": {"method": "r²SCAN", "program": "dft", "energy_above_hull_meV_per_atom": 0, "magnetic_order": "none"}, "notes_on_the_results": {"notes": ["Every transition is moved up by 0.88 eV, which without the coupling would make the least direct gap 6.44 eV, as in HSE06. The coupling narrows r²SCAN's least direct gap by 0.76 eV, to 4.80 eV, which the shift makes 5.68 eV. It narrows r²SCAN's band gap by 0.76 eV, and the same change turns the 6.43 eV in HSE06 into 5.67 eV.", "Up to 13 eV, the mean ε₂, smoothed by 0.1 eV, has peaks of 1.2 at 6.0 eV, 1.5 at 7.4 eV and 2.5 at 11.0 eV.", "Without the coupling, by the same functional and shift, absorption would reach 1 per μm at 6.44 eV, which is 0.01 eV above its band gap of 6.43 eV; the index at 589 nm would be 1.67; the Abbe number would be 54.5; a film's efficiency would be 0.0%.", "The remaining notes are on the crystal's structure and ground state.", "The ground state's band edges weren't searched for again with spin–orbit coupling, so its gap with that may be too wide."]}, "run_times": {"this_property": ["r²SCAN single point (66 atoms, 12 k-points): 16 s on 16 vCPUs (AMD EPYC).", "HSE06 single point with band energies (66 atoms, 6 k-points, bands at 9 k-points): 62 s on 32 vCPUs (AMD EPYC).", "r²SCAN+SOC single point with band energies (66 atoms, 12 k-points, with a search for the band edges over many further k-points): 76 s on 16 vCPUs (AMD EPYC).", "r²SCAN+SOC single point with independent-particle optics (66 atoms, 9 k-points, 72-point k-mesh for the optics, 902 bands): 21 min on 16 vCPUs (AMD EPYC).", "r²SCAN single point with independent-particle optics, 2 runs (66 atoms, 451 bands): 2.0 min (24 k-points, 12-point k-mesh for the optics, k·p interpolation between the k-points) and 2.8 min (9 k-points, 72-point k-mesh for the optics) on 16 vCPUs (AMD EPYC).", "Together these used 7.9 vCPU-hours."]}}